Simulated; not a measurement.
{"formula": "TiCu2Si2", "space_group": "I4/mmm", "property": "plasma frequency and Fermi velocity", "method": {"name": "r²SCAN", "program": "The DFT code and BoltzTraP2 26.3.1", "known_error": "In our tests on 28 metals, its plasma frequencies missed the measured ones by 13% in the median and were mostly too high, most of all in the magnets Fe and FeSn, at 1.7 and 2.6 times the measured."}, "notes": ["BoltzTraP2 interpolated the bands from 5061 irreducible k-points. The sums over the Fermi surface are at 300 K, without spin–orbit coupling. The plasma frequency is Drude's, unscreened. All electrons are taken to have one mean free path λ, which isn't calculated. Correlations that make electrons heavier are left out."], "structure": {"cell": {"a": 3.596, "c": 10.386}, "sites": [["Ti", "2a", 0, 0, 0], ["Cu", "4d", 0, 0.5, 0.25], ["Si", "4e", 0, 0, 0.3926]], "relaxed_in": "r²SCAN", "starting_structure": "a calculated one from the Alexandria database"}, "values": {"plasma_frequency_eV": 2.47, "rms_fermi_velocity_1e5_m_per_s": 3.78, "resistivity_times_mean_free_path_1e-16_ohm_m2": 33.0, "lowest_plasma_frequency_eV": 2.29, "highest_plasma_frequency_eV": 2.79, "resistivity_times_mean_free_path_along_best_axis_1e-16_ohm_m2": 25.0, "resistivity_times_mean_free_path_along_worst_axis_1e-16_ohm_m2": 39.3}, "ground_state": {"method": "r²SCAN", "program": "dft", "energy_above_hull_meV_per_atom": 67, "magnetic_order": "none"}, "notes_on_the_results": {"notes": ["The plasma frequency is 2.29 eV in the ab plane and 2.79 along c, with a root mean square of 2.47. On their own k-mesh, these sums have 0.22 states per eV and atom at the Fermi level.", "The resistivity times λ is 39.3 × 10⁻¹⁶ Ω m² in the ab plane and 25.0 along c, with a harmonic mean of 33.0."]}, "run_times": {"this_property": ["r²SCAN single point with band energies, 6 runs (5 atoms, 800 k-points): from 12 s to 29 s (both of those: bands at 320 k-points) on 4 vCPUs (Intel Xeon), summing to 1.8 min.", "r²SCAN single point with band energies, 5 runs (5 atoms, 800 k-points): from 6 s (bands at 712 k-points) to 18 s (bands at 1,687 k-points) on 16 vCPUs (Intel Xeon), summing to 59 s.", "BoltzTraP2, band interpolation and Boltzmann transport, 4 runs (5 atoms, 4 bands): from 6 s (108 irreducible k-points) to 23 s (1,724 irreducible k-points) on 4 vCPUs (AMD EPYC), summing to 44 s.", "BoltzTraP2, band interpolation and Boltzmann transport (5 atoms, 4 bands, 5,061 irreducible k-points): 2.5 min on 32 vCPUs (AMD EPYC).", "Together these used 1.7 vCPU-hours."]}}